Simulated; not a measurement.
{"formula": "ScIrO4", "space_group": "P2_1/c", "property": "dielectric response", "method": {"name": "PBEsol+U (U = 2.5 eV on Ir) perturbation theory, at 0 K, in its magnetic order", "program": "dft", "known_error": "In our tests of PBEsol on magnetic insulators, nearly all with a U, the electronic permittivity was typically 17% above the measured one (17 crystals, whose mean errors ran from 5 to 40%), and the static one typically 15% off, mostly too high, and at worst by about 43% (19, many measured at room temperature), but no tested crystal had a moment on a 4d or 5d metal."}, "notes": ["The indices and the reflectance, at normal incidence, hold well below the gap and above the vibrations, and the polarisability is by Clausius and Mossotti's relation. A single permittivity is a mean over directions, and the single index and the reflectance follow from the mean electronic permittivity. The principal indices are listed lowest first, and the birefringence is their spread.", "Tensors have x along a and y in the plane of a and b, and a Born tensor is that of the atom at its site's listed position, with a row for each direction of the field. An element's sites are numbered in the structure's order.", "The listed frequencies are harmonic, at Γ and transverse, with each degenerate set given once. Stability away from Γ wasn't calculated.", "The remaining notes are on the crystal's structure and ground state.", "The ground state's two gaps alone don't show whether spin–orbit coupling has inverted the bands.", "With spin–orbit coupling a gap in r²SCAN is usually too narrow, unless the bands are inverted, so it needn't be nearer the real one than the gap without.", "The magnetic orders were compared without spin–orbit coupling, which is strong on Ir, and can change which is lowest.", "r²SCAN can choose the wrong magnetic order, or give one to a crystal that really has none."], "caution": "Some of these results are doubtful; see the notes after them.", "structure": {"cell": {"a": 7.371, "b": 5.149, "c": 7.178, "beta": 100.23}, "sites": [["Sc", "4e", 0.1594, 0.241, 0.3578], ["Ir", "4e", 0.333, 0.7429, 0.1952], ["O", "4e", 0.0955, 0.5668, 0.1904], ["O", "4e", 0.2017, 0.0574, 0.1034], ["O", "4e", 0.3247, 0.5992, 0.9416], ["O", "4e", 0.4339, 0.0917, 0.8088]], "relaxed_in": "r²SCAN", "starting_structure": "a calculated one from the Alexandria database"}, "values": {"static_permittivity": 34.9, "electronic_permittivity": 22.0, "ionic_permittivity": 12.9, "refractive_index": 4.7, "principal_refractive_indices": [4.078, 4.707, 5.228], "birefringence": 1.15, "reflectance_below_the_gap": 0.421, "electronic_polarisability_Å3_per_formula_unit": 13.9, "static_permittivity_tensor": [[31.2, 0, 0.5], [0, 34.7, 0], [0.5, 0, 38.9]], "electronic_permittivity_tensor": [[16.6, 0, 0], [0, 22.2, 0], [0, 0, 27.3]], "born_charges_e": [{"site": "Sc", "mean": 4.82, "tensor": [[5.44, 1.05, 0.28], [-0.74, 4.76, -0.19], [0.42, 0.25, 4.26]]}, {"site": "Ir", "mean": 3.8, "tensor": [[3.9, 0.13, -0.82], [0.45, 0.88, 1.73], [0.27, 1.84, 6.62]]}, {"site": "O1", "mean": -3.31, "tensor": [[-5.05, -0.07, -0.37], [-1.68, -3.05, 0.29], [-0.56, 0.42, -1.84]]}, {"site": "O2", "mean": -2.61, "tensor": [[-2.13, 1.61, -0.59], [1.08, -2.54, 0.23], [-0.35, 1.53, -3.15]]}, {"site": "O3", "mean": -2.35, "tensor": [[-0.82, -0.15, 0.73], [-1.01, -0.96, 1.37], [0.14, -0.24, -5.27]]}, {"site": "O4", "mean": -0.34, "tensor": [[-1.33, 0.22, 0.77], [0.52, 0.92, 0.25], [0.08, -0.18, -0.61]]}], "infrared_active_frequencies_cm-1": [137, 157, 164, 187, 195, 210, 219, 242, 257, 266, 289, 290, 314, 330, 346, 348, 364, 423, 434, 439, 447, 480, 491, 523, 553, 557, 579, 620, 627, 640, 671, 681, 703], "permittivity_that_each_adds": [0.83, 0.22, 0.12, 0.31, 0.33, 0.93, 0.57, 1.23, 0.34, 0.08, 0.89, 0.06, 0.21, 0.2, 0.05, 0.21, 0.19, 0.38, 1.06, 0.67, 0.24, 0.25, 0.09, 0.4, 1.31, 0.19, 0.0, 0.0, 0.5, 0.81, 0.15, 0.01, 0.06], "other_optical_frequencies_cm-1": [84, 96, 114, 125, 153, 153, 174, 189, 208, 233, 240, 247, 294, 316, 318, 326, 346, 367, 387, 402, 417, 437, 444, 451, 463, 484, 522, 555, 581, 583, 629, 630, 654, 656, 698, 707], "highest_polar_longitudinal_frequency_cm-1": 707}, "ground_state": {"method": "r²SCAN", "program": "dft", "energy_above_hull_meV_per_atom": 29, "magnetic_order": "antiferromagnetic"}, "notes_on_the_results": {"notes": ["In r²SCAN the gap is under 0.3 eV, so the crystal was relaxed again in PBEsol+U, with a U of 2.5 eV on Ir. These results are for that crystal, and the structure that is given is the one from which it began. The new cell is 0.8% smaller, and its gap on the k-mesh is 0.29 eV.", "The least direct gap is only 0.39 eV in PBEsol+U, whose gaps are usually too narrow, so the electronic permittivity and the figures that grow with it may be too large. In our tests r²SCAN's ε∞ was 7% above measurement in GaAs, but 29% in Cu₂O, whose band edge has d states.", "Of the 12.9 that the ions add to the mean permittivity, 1.31 comes from the vibration at 553 cm⁻¹ (kinetic energy 93% O), 1.23 from that at 242 cm⁻¹ (44% O, 39% Sc and 17% Ir) and 1.06 from that at 434 cm⁻¹ (89% O). The lowest vibration that adds 0.1 or more is at 137 cm⁻¹ (68% O, 18% Sc and 14% Ir), and adds 0.83. The polar vibrations' mean frequency, weighted by what each adds and taken over inverse squares, is 269 cm⁻¹.", "The lowest optical vibration's kinetic energy is 70% Ir, 16% Sc and 14% O, and the highest one's 100% O.", "Spin–orbit coupling more than halves the gap in r²SCAN, so these values, which leave it out, may be far off.", "With so narrow a gap the electronic permittivity can be far off.", "The structure's symmetry forbids piezoelectricity.", "A separate calculation in HSE06, on the structure that is given, gave a mean electronic permittivity of 10.47. HSE06 was usually the nearer to measurement in our tests on magnets, so this record's electronic permittivity and indices may be too high by more than its known error says. But with so narrow a gap HSE06's can be far off too.", "The remaining notes are on the crystal's structure and ground state.", "Without a U, the gap in r²SCAN of a compound with moments on an open d shell can be several times too narrow.", "By the formula's charges, its Ir has four 5d electrons, and in an octahedron spin–orbit coupling usually leaves such an ion with no moment (J = 0). So the real crystal may well have no moments on Ir, and no order of them. In our tests K₂OsBr₆ and Ba₂YIrO₆ kept their moments even with the coupling, though both are really non-magnetic (Warzanowski et al., doi:10.1103/PhysRevB.108.125120, 2023; and Hammerath et al., arXiv:1707.06027, 2017)."]}, "run_times": {"this_property": ["PBEsol+U single point, 9 runs (24 atoms, spin-polarised): from 11 s (24 k-points, light settings) to 75 s (192 k-points) on 4 vCPUs, summing to 4.9 min.", "PBEsol+U single point, 2 runs (24 atoms, 24 k-points, spin-polarised, light settings): 5 to 14 s each on 16 vCPUs (AMD EPYC).", "PBEsol+U search for the lowest filling of the orbitals, 2 runs (24 atoms, 12 k-points, spin-polarised, light settings): 15 s each on 4 vCPUs.", "PBEsol+U relaxation (24 atoms, 72 k-points, spin-polarised, 6 steps): 1.9 min on 4 vCPUs (Intel Xeon 6975P-C).", "PBEsol+U single point with band energies, 3 runs (24 atoms, 150 k-points, spin-polarised): from 39 s (bands at 26 k-points) to 75 s (bands at 156 k-points) on 16 vCPUs (AMD EPYC), summing to 2.7 min.", "PBEsol+U DFPT Γ-point phonons, permittivity and Born charges with their ground state (24 atoms, 150 k-points, 960-point k-mesh for the field's response in a reduced basis, spin-polarised): 55 min on 32 vCPUs (Intel Xeon).", "Together these used 31 vCPU-hours."]}}